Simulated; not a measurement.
{"formula": "V2FeRu3", "space_group": "P4/mmm", "property": "magnetic ground state among collinear orders", "method": {"name": "r²SCAN", "program": "dft", "known_error": "On metals of V to Ni other than oxides and halides in our tests, it told rightly whether a magnet has a net moment or is an antiferromagnet in 82 of 96, made strong magnets' net moments 14% too large on average, and gave moments to 13 of 22 that have no magnetic order. Its competing phases and elements may have used any of our builds. Put on one zero, their energies agreed within 0.13 meV per atom in nine of ten, but about one magnetic run in fifty ended in another state."}, "notes": ["The moments are spins alone, and a site's is that within a sphere whose radius is about 0.4 of its atom's shortest bond.", "A label such as Ru1 counts that element's sites, in the structure's order.", "Moments that are too large can reverse the polarisation's sign, as they do in iron.", "r²SCAN puts the magnetic metals Cr, Fe and Co too low in energy beside many of their compounds, so one that has been made can seem unstable, most of all where that element is among its competing phases.", "In our tests r²SCAN made most magnetic metals' net moments too large, a few by over half. A weak moment can be several times too large, and even a large one may not be real."], "caution": "Some of these results are doubtful; see the notes after them.", "values": {"magnetic_order": "ferrimagnetic", "kind_of_order_is_decided_in_this_method": true, "net_moment_μB_per_formula_unit": 3.62, "magnetisation_T": 0.53, "site_moments_μB": {"V": -0.46, "Fe": 3.37, "Ru1": 0.05, "Ru2": 0.65}, "spin_polarisation_at_fermi_level_percent": -61, "list_of_orders": [{"order": "parallel spins on Fe with V opposed", "energy_meV_per_magnetic_atom": 0}, {"order": "spins opposed in none of the Fe–Fe pairs at 3.00 Å and half at 8.90 Å", "energy_meV_per_magnetic_atom": 12.0}, {"order": "spins opposed in none of the Fe–Fe pairs at 3.00 Å and all at 8.90 Å", "energy_meV_per_magnetic_atom": 19.8}, {"order": "spins opposed in all of the Fe–Fe pairs at 3.00 Å and none at 8.90 Å", "energy_meV_per_magnetic_atom": 86}]}, "structure": {"cell": {"a": 2.999, "c": 8.896}, "sites": [["V", "2g", 0, 0, 0.3263], ["Fe", "1a", 0, 0, 0], ["Ru", "1d", 0.5, 0.5, 0.5], ["Ru", "2h", 0.5, 0.5, 0.171]], "relaxed_in": "r²SCAN", "starting_structure": "a calculated one from the Alexandria database"}, "ground_state": {"method": "r²SCAN", "program": "dft", "energy_above_hull_meV_per_atom": 3}, "notes_on_the_results": {"notes": ["By their coarse meshes of k-points, the list's energies can be several meV off.", "The polarisation is averaged over about 0.1 eV, and is negative since it favours the minority spin.", "This is the lowest state found from ten collinear starts. The list's distances and energies, per Fe, are from rougher runs with fewer k-points, on the structure relaxed from parallel spins. With the two compared states relaxed and with the full k-points, the best other state of short period whose large spins aren't parallel (spins opposed in none of the pairs at 3.00 Å and all at 8.90 Å) lies 16.0 meV per Fe higher. An order that turns over less often, as with two layers up and two down, or unevenly, as with one spin in four, lies closer to parallel spins, at +10.3 meV per Fe with the full k-points, but isn't counted as the best other state. The list leaves out further states, from +95 up."]}}